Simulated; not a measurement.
{"film": "amorphous In–Ga–Zn oxide (In:Ga:Zn = 5:1:6)", "defect": "two H in an oxygen vacancy", "series": "Pairs of H in oxygen vacancies in amorphous In–Ga–Zn oxide (In:Ga:Zn = 5:1:6), from site to site", "method": "Plane-wave PAW DFT in our DFT code, at the one k-point (¼, ¼, ¼) and at the film's own fixed lattice. r²SCAN found the structures, with the middle of a smooth cutoff at 330 eV in the searches and then at 540 eV. HSE06, DD-PBE0 and HISS are single points at those structures, at 510 eV. DD-PBE0 has 1/ε∞ = 0.256 of exact exchange, by the film's calculated ε∞, and HISS is a double range-separated hybrid. An even number of electrons was relaxed without spin, and then tested for a lower magnetic state in r²SCAN, but in the hybrids only at saddles with a narrow gap. \"HSE06, relaxed\" is no single point, but has each structure converged again in HSE06. At each charge DFT relaxed starting structures about the site, and for a full shell that stayed there a learned potential proposed more. The lowest form at the site was taken, which needn't be the lowest in the cell. Where hops were searched, it then settled, step by step, into any lower minimum that it reaches with its electrons kept, either over less than 0.2 eV or, if that minimum is no hop away, by a way no higher than its lowest hop. Values are for the settled form unless they say otherwise. At charge 0 only forms with both H on metals were searched, and others may lie lower. At +2, which was searched less widely, the pair is H₂, or one H on metal with a hydroxyl near it. A formation energy has the Fermi level at the conduction edge, counts O from ½O₂ and H from ½H₂ at rest, and has Kumagai and Oba's correction for a charge's images. A level (q/q′) is the Fermi level at which those charges tie. Levels are counted from the same method's conduction edge in the perfect cell, with its atoms at rest, so a negative one is in the gap and a positive one in the band. That edge is at Γ, from a 2×2×2 mesh. Electrons that spread over more than a quarter of the atoms are the band's, and give no value. Atoms' shares and charges, lengths and harmonic wavenumbers are r²SCAN's. A free energy adds the ideal gas and three modes for each atom that comes or goes, and no other change in the film's vibrations or edges. To see whether the glass itself had relaxed, each full shell's form was undone, with any missing O put back in the best of up to 25 holes. A form one hop away wasn't, and may include such a gain. It's the end of one of the lowest few hops, and others may end lower. In, Ga and Zn count as bonded to O within 2.65, 2.35 and 2.5 Å, and to H within 2.45, 2.2 and 2.25. A bond to O is broken or made if it passes that by 0.15 Å on both sides. Coordinates are in Å from the O, the vacant site, the H or the middle of two H.", "film's_making": "The film is modelled by 7 cubic, periodic and stoichiometric cells of 162 atoms, with no surface and no hydrogen of their own. A learned potential cooled each from a melt, at 10 K/ps from 1,900 to 700 K, at no pressure. 1 more of this film's cells was dropped for beginning to crystallise. r²SCAN relaxed the cells to zero pressure, though a cube keeps a shear stress of about 1 GPa, and aged them: it put a vacancy (neutral, and +2) or a proton at each O, or a hydride beside each metal atom, relaxed, undid that and relaxed again, and kept any form that was over 0.04 eV lower with no O–O or metal–metal bond. A wider search can still find lower ones. A sputtered or ALD film isn't made so, and its structure may differ.", "known_errors": "At 34 sites r²SCAN's search was repeated with twice the effort and another seed. Of their 60 forms, 49 kept their energy within 0.05 eV. Seven came out lower, by up to 0.4 eV (about 30% of r²SCAN's gap), and four higher, by up to 0.75. Forms in five compositions were relaxed again in cells eight times as large, in r²SCAN at the lower cutoff and with no new search. Some bare vacancies then gave their electrons to the band, and fell by 0.4 to 1.5 eV (30% of r²SCAN's gap or more), so the small cell can hold forms that a film wouldn't. They were all three neutral ones whose filled level lay within 0.3 eV of the conduction edge, three of 13 from there to 0.7, and seven of nine at +1 within 0.6, but none of 13 deeper forms. With electrons kept at the defect, 39 levels moved by 0.05 eV (root mean square; 4% of that gap), and 81 formation energies by 0.06, but 20 others, in which more than five atoms move over 0.5 Å, by 0.18 (15%). At the same structures, 16 r²SCAN levels differed in VASP by 0.04 eV, and 40 formation energies by 0.07 (root mean squares; 3 and 5% of the gap). From each method's conduction edge, 29 levels lay on average 0.57 eV higher in r²SCAN than in the RPA with G₀W₀'s edge, and 0.40 higher in HSE06 (19 and 14% of G₀W₀'s gap). DD-PBE0's and HISS's differed from the RPA's by 2 and 5% of it (root mean squares), though their gaps are 17% wider.", "lab_check": "We found no measured thermodynamic level or formation energy of this defect in an amorphous film, so those and their trends with composition are unchecked. HSE06's gap of amorphous InGaZnO₄ is 21% under measured ones, and DD-PBE0's and HISS's are 8 to 9% over.", "cell": {"atoms": "In30 Ga6 Zn36 O90", "side_Å": 12.78, "film's_density_g/cm³": 6.14}, "site": "cell 5, site 76 (Zn4), an O that was chosen at random, apart from its cell's others", "that_O_in_the_perfect_film": {"its_metals_(and_how_many_O_each_has)": "Zn at 1.91 Å (4 O), Zn at 1.93 Å (4 O), Zn at 1.94 Å (4 O), Zn at 1.98 Å (4 O)", "Bader_charge_e": -1.28, "electron's_potential_energy_over_the_mean_at_O_eV": -0.13, "atoms_within_3.5_Å_xyz": "O 0.00 0.00 0.00; Zn -0.38 1.78 -0.59; Zn -1.56 -0.71 0.90; Zn 1.60 -0.12 1.10; Zn 0.34 -1.08 -1.63; O 2.23 -1.79 0.17; O -0.71 -1.90 2.15; O 2.04 1.98 0.99; O -2.78 -1.20 -0.59; O -1.02 -0.38 -2.94; O 1.00 2.32 -1.85; O -2.27 1.98 -1.33; O 1.88 -0.36 -2.68; O -2.99 0.56 1.32; O -0.83 3.13 0.79; O -0.10 -2.98 -1.64"}, "cell's_gap_eV": {"r²SCAN": 1.11, "HSE06": 2.16, "DD-PBE0": 2.91, "HISS": 3.03, "HSE06, relaxed": 2.22}, "calculated_static_permittivity_in_the_correction": 13.6, "charges": [{"charge": "+2", "starting_structures": "31", "hydrogen_is": "one H on metal and a hydroxyl", "hydrogen": [{"nearest_O_Å": 2.663, "its_metals": "Zn at 1.71 Å (3 O), Zn at 1.74 Å (3 O), Zn at 2.03 Å (3 O)", "other_H_Å": 3.396, "Bader_charge_e": -0.48}, {"nearest_O_Å": 0.971, "next_O_Å": 2.13, "between_those_O_Å": 2.95, "nearest_O's_metals": "Zn at 2.06 Å (4 O), Zn at 2.31 Å (5 O), In at 2.42 Å (6 O)", "other_H_Å": 3.396, "Bader_charge_e": 0.57}], "from_the_chosen_site_Å": 1.47, "film's_change": {"furthest_move": "O by 0.64 Å", "move_over_0.5_Å": "1 O", "bonds_broken": "1 In–O", "bonds_made": "1 Zn–O"}, "atoms_within_3.5_Å_xyz": "Zn -0.87 0.65 1.24; H 0.48 1.52 0.59; H -0.48 -1.52 -0.58; Zn 1.18 0.17 -1.36; O -1.98 -0.04 -0.23; O 0.30 -1.68 -1.14; O 2.41 -0.27 0.19; O 0.00 -0.60 2.40; O -0.25 0.96 -2.41; Ga -1.78 -0.01 -2.05; Zn 1.84 -2.18 0.52; Zn 2.31 1.24 1.43; Zn 0.27 3.00 -0.25; O -2.36 1.82 1.61", "H's_wavenumbers_cm⁻¹": [3642, 1397, 1051, 878, 737, 548], "formation_energy_eV": {"r²SCAN": 1.93, "HSE06": 2.17, "DD-PBE0": 2.83, "HISS": 3.14, "HSE06, relaxed": 2.23}, "of_which_the_images'_correction_in_r²SCAN_eV": 0.4, "to_add_for_a_free_energy_eV": {"for its O, against 0.2 bar of O₂": {"100 °C": -0.41}, "for its H, against 0.05 bar of H₂": {"100 °C": 0.74}, "note": "Those two gases can't be in equilibrium together. In H₂, water sets a far lower potential for O, which wasn't calculated."}}, {"charge": "+1", "starting_structures": "2, of which 1 gave electrons to the conduction band", "hydrogen_is": "two H on metals", "hydrogen": [{"nearest_O_Å": 2.487, "its_metals": "Zn at 1.75 Å (3 O), Zn at 1.89 Å (3 O)", "other_H_Å": 1.957, "Bader_charge_e": -0.26}, {"nearest_O_Å": 2.567, "its_metals": "Zn at 1.71 Å (3 O), Zn at 1.85 Å (3 O), Zn at 1.96 Å (4 O)", "other_H_Å": 1.957, "Bader_charge_e": -0.37}], "from_the_chosen_site_Å": 0.72, "film's_change": {"furthest_move": "O by 0.65 Å", "move_over_0.5_Å": "2 O", "bonds_broken": "1 In–O and 1 Zn–O", "bonds_made": "1 Ga–O and 1 Zn–O"}, "formation_energy_eV": {"r²SCAN": 4.92, "HSE06": 5.34, "DD-PBE0": 5.7, "HISS": 6.21}, "of_which_the_images'_correction_in_r²SCAN_eV": 0.09}, {"charge": "0", "starting_structures": "39, of which 3 went to another place or bonding", "hydrogen_is": "two H on metals", "hydrogen": [{"nearest_O_Å": 2.429, "its_metals": "Zn at 1.66 Å (3 O), In at 1.86 Å (5 O), Zn at 2.08 Å (3 O)", "other_H_Å": 3.484, "Bader_charge_e": -0.45}, {"nearest_O_Å": 2.743, "its_metals": "Zn at 1.73 Å (3 O), Zn at 1.74 Å (3 O), Zn at 1.95 Å (3 O)", "other_H_Å": 3.484, "Bader_charge_e": -0.48}], "from_the_chosen_site_Å": 2.12, "film's_change": {"furthest_move": "O by 0.64 Å", "move_over_0.5_Å": "2 O", "bonds_broken": "1 In–O and 1 Zn–O", "bonds_made": "1 Ga–O and 1 Zn–O"}, "atoms_within_3.5_Å_xyz": "H 0.61 0.95 1.33; H -0.61 -0.95 -1.33; Zn 1.19 -1.27 -0.63; O 1.63 0.70 -0.86; In 0.56 2.36 0.10; O -1.31 1.87 -0.91; Zn -0.87 0.46 -2.29; O 1.27 -1.69 1.34; Zn -0.16 0.16 2.57; Zn -1.98 -1.85 -0.74; O -2.02 0.64 2.00; Zn -2.74 1.03 0.24; Ga -0.20 -2.64 1.97; O -1.13 -3.08 0.44", "H's_wavenumbers_cm⁻¹": [1752, 1351, 1086, 815, 659, 574], "formation_energy_eV": {"r²SCAN": 3.39, "HSE06": 3.24, "DD-PBE0": 3.24, "HISS": 3.44, "HSE06, relaxed": 3.24}, "a_lower_form_one_hop_away": {"hop": "H moves among the metals", "barrier_in_r²SCAN_eV": 1.41, "formation_energy_eV": {"r²SCAN": 3.21, "HSE06": 3.1, "DD-PBE0": 3.11, "HISS": 3.33, "HSE06, relaxed": 3.11}}, "formation_energy_at_the_chosen_site,_before_it_settles_eV": {"r²SCAN": 4.07, "HSE06": 3.99, "DD-PBE0": 4.0, "HISS": 4.35, "HSE06, relaxed": 3.98}, "to_add_for_a_free_energy_eV": {"for its O, against 0.2 bar of O₂": {"100 °C": -0.41}, "for its H, against 0.05 bar of H₂": {"100 °C": 0.62}, "note": "Those two gases can't be in equilibrium together. In H₂, water sets a far lower potential for O, which wasn't calculated."}}], "level_(+2/0)_from_the_conduction_edge_eV": {"r²SCAN": 0.73, "HSE06": 0.54, "DD-PBE0": 0.21, "HISS": 0.15, "HSE06, relaxed": 0.5}, "that_level_with_the_lower_forms_one_hop_away_eV": {"r²SCAN": 0.64, "HSE06": 0.47, "DD-PBE0": 0.14, "HISS": 0.1, "HSE06, relaxed": 0.44}, "stable_charge_at_the_conduction_edge,_before_any_hop": {"r²SCAN": "+2", "HSE06": "+2", "DD-PBE0": "+2", "HISS": "+2", "HSE06, relaxed": "+2"}, "those_methods_agree_on_it": true, "formation_energy_of_this_site's_vacancy_with_no_H,_before_any_settling_elsewhere,_by_charge_eV": {"+2": {"r²SCAN": 3.21, "HSE06": 3.57, "DD-PBE0": 4.27, "HISS": 4.98, "HSE06, relaxed": 3.62}, "0": {"r²SCAN": 3.51, "HSE06": 3.39, "DD-PBE0": 3.42, "HISS": 3.93, "HSE06, relaxed": 3.38}}, "energy_of_filling_it_from_H₂,_for_each_H,_with_electrons_at_the_conduction_edge_eV": {"from charge 0 to 0": {"r²SCAN": 0.28, "HSE06": 0.3, "DD-PBE0": 0.29, "HISS": 0.21, "HSE06, relaxed": 0.3}, "from charge +2 to 0": {"r²SCAN": 0.43, "HSE06": 0.21, "DD-PBE0": -0.13, "HISS": -0.31, "HSE06, relaxed": 0.18}}, "notes": ["At charge +1, in relaxed HSE06, the electrons lie in the conduction band, so there is no value.", "At charge +1, the program warns of gap_may_close in relaxed HSE06.", "At charge +1, relaxing in HSE06 led to another structure, with a move of 2.2 Å, so that has no value.", "At charge 0, it settled outside the places or the bonding that were searched, and the values are for where it went."], "note_on_the_runs": "A run of rough relaxations has up to four, with the time of all and the steps of the longest.", "run_times": ["rough r²SCAN relaxations of a search, in our DFT code, 21 runs (162 to 163 atoms): 40 to 535 s each on 8 vCPUs (AMD EPYC).", "relaxations with a learned potential, and not DFT, 2 runs (163 atoms): 7 s each on one shared H100.", "rough r²SCAN relaxations of a search, in our DFT code, 3 runs (162 to 163 atoms): 85 to 410 s each on 4 vCPUs (AMD EPYC).", "r²SCAN relaxation and single point, in our DFT code, 6 runs (162 to 163 atoms): 160 to 812 s each on 8 vCPUs (AMD EPYC, Intel Xeon).", "single points in HSE06, DD-PBE0, HISS, with the search for lower states, in our DFT code, 4 runs (163 atoms): 39 to 90 s each on one H100.", "HSE06 relaxation and single point, in our DFT code, 2 runs (163 atoms): 382 to 2,403 s each on 16 vCPUs (AMD EPYC).", "r²SCAN force constants by finite differences, in our DFT code, 3 runs (162 to 163 atoms): 169 to 920 s each on 8 vCPUs (AMD EPYC, Intel Xeon).", "HSE06 relaxation and single point, in our DFT code, 2 runs (163 atoms): 21 to 25 s each on one H100.", "the molecule O₂ in each method, in our DFT code (2 atoms): 66 s on one H200.", "the molecule H₂ in each method, in our DFT code (2 atoms): 73 s on one H200.", "r²SCAN relaxation and single point, in our DFT code (162 atoms): 17 s on one H200.", "single points in HSE06, DD-PBE0, HISS, with the search for lower states, in our DFT code (162 atoms): 48 s on one H200.", "HSE06 relaxation and single point, in our DFT code (162 atoms): 26 s on one H200.", "single points in r²SCAN, HSE06, DD-PBE0, HISS, with the search for lower states, in our DFT code (162 atoms): 128 s on one H200.", "single points in HSE06, with the search for lower states, in our DFT code (162 atoms): 34 s on one H200."]}